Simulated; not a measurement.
{"formula": "BiAlCrO6", "space_group": "P4_2nm", "property": "refractive index and optical absorption", "method": {"name": "r²SCAN by independent particles, moved to HSE06's gap, without excitons, local fields, phonons or spin–orbit coupling", "program": "dft", "known_error": "We have no test on magnets, and in our tests on 54 other crystals with direct gaps over 1.2 eV, it missed the refractive index measured below the gap by 3% on average."}, "notes": ["The onsets share the error of HSE06's gap. In our tests on 44 magnetic insulators of 3d metals, HSE06 missed the measured gap, mostly an edge of absorption, by 0.7 eV on average, and was usually too wide.", "The remaining notes are on the crystal's structure and ground state.", "r²SCAN can choose the wrong magnetic order, or give one to a crystal that really has none."], "caution": "Some of these results are doubtful; see the notes after them.", "structure": {"cell": {"a": 4.56, "c": 9.142}, "sites": [["Bi", "2a", 0, 0, 0], ["Al", "2a", 0, 0, 0.3347], ["Cr", "2a", 0, 0, 0.6682], ["O", "4c", 0.1783, 0.1783, 0.4993], ["O", "4c", 0.206, 0.206, 0.1798], ["O", "4c", 0.2043, 0.2043, 0.8205]], "relaxed_in": "r²SCAN", "starting_structure": "a calculated one from the Alexandria database"}, "values": {"refractive_index_at_long_wavelengths": 2.42, "electronic_permittivity": 5.88, "refractive_index_at_589_nm": 2.69, "refractive_index_at_589_nm_by_polarisation": {"across c": 2.65, "along c": 2.78}, "birefringence_at_long_wavelengths": 0.082, "birefringence_at_589_nm": 0.132, "abbe_number": null, "onset_of_direct_absorption_at_1_per_μm_eV": 2.31, "onset_above_band_gap_eV": 0.18, "onset_of_direct_absorption_at_10_per_μm_eV": 2.34, "direct_absorption_at_589_nm_per_μm": 0, "efficiency_of_an_ideal_solar_cell_0.5_μm_thick_by_direct_absorption_percent": 12.6}, "ground_state": {"method": "r²SCAN", "program": "dft", "energy_above_hull_meV_per_atom": 158, "magnetic_order": "antiferromagnetic"}, "notes_on_the_results": {"notes": ["Every transition is moved up by 1.60 eV, which makes the least direct gap 2.31 eV, as in HSE06. The band gap in HSE06 is 2.13 eV, and without phonons nothing is absorbed between the two.", "The transition across r²SCAN's least direct gap is forbidden or nearly so: its Kane energy 2|p|²/m is under 0.01 eV. No transition at that point up to 3.0 eV higher has a mean Kane energy of 1 eV. But absorption is strong just above that gap, so the transition across the least direct gap doesn't describe the edge.", "Up to 9 eV, the mean ε₂, smoothed by 0.1 eV, has peaks of 1.6 at 2.4 eV, 4.7 at 3.4 eV, 5.6 at 4.5 eV and 5.0 at 6.0 eV.", "The mean index doesn't rise from 656 nm to 486, where it is 2.60 and 2.54, so it has no Abbe number.", "Sunlight (AM1.5G) offers 11.8 mA/cm² above the band gap of 2.13 eV, of which a film 500 nm thick on a mirror, with no reflection at its front, absorbs 7.5 by direct transitions. With only the radiative loss of a perfect absorber with that gap, a film's efficiency would be 12.6%. That is as uncertain as the absorption near the edge.", "The shift exceeds the gap that it corrects, so the strength of the absorption near the edge is uncertain. Where that absorption is strong, the index is uncertain too, even at long wavelengths. In a magnet one shift for all transitions is crude, and those within an ion's own shell, which colour many such crystals, are missing. If p, d or f levels of Bi form a band edge, spin–orbit coupling mixes them, which can brighten a weak or forbidden transition, though not one that parity forbids.", "The remaining notes are on the crystal's structure and ground state.", "The ground state's band edges weren't searched for again with spin–orbit coupling, so its gap with that may be too wide.", "Without a U, the gap in r²SCAN of a compound with moments on an open d shell can be several times too narrow."]}, "run_times": {"this_property": ["HSE06 single point with band energies (36 atoms, 32 k-points, bands at 4 k-points, spin-polarised): 2.0 min on 16 vCPUs (AMD EPYC).", "r²SCAN single point with independent-particle optics (36 atoms, 100 k-points, 50-point k-mesh for the optics, 247 bands, k·p interpolation between the k-points, spin-polarised): 90 s on 16 vCPUs (AMD EPYC).", "r²SCAN single point with independent-particle optics (36 atoms, 100 k-points, 1 k-point for the optics, 64 empty bands, spin-polarised): 42 s on 16 vCPUs (AMD EPYC).", "Together these used 67 vCPU-minutes."]}}